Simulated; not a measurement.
{"material": "Ni(001) on Ga₂O₃(01−12) (corundum structure)", "family": "metal films on oxides and halides", "design": {"metal": "Ni(001)", "substrate": "alpha-Ga2O3(01-12)"}, "interface": "Ni(001) on Ga₂O₃(01−12) (corundum structure)", "metal_structure": "fcc", "model": "A clean film on a clean face, at 0 K. It is strained to a common cell with at least six of its atoms to a layer, and never to a smaller one or a multiple of that, even where the two lattices match, so it usually meets the face at many different sites. The work of adhesion is the work to part them, or twice the metal's surface energy if that is less. The contact angle follows from it by the Young–Dupré equation.", "method": "r²SCAN+rVV10 with PAW at 450 eV, in the DFT code. The learned potential PET-MAD searched for the face's reconstruction and the film's placing, and DFT relaxed the lowest that it found, with the ceramic's lower half held and the film's outer layers rigid. There is no dipole correction. Each material's crystal and surface energy, and an insulator's band edges, were calculated once beforehand, and aren't among this design's timed runs.", "check_against_measurements": {"summary": "The work of adhesion was compared with published wetting, mostly read at second hand (Harding 1970, Ogino 1973, Li 1992, Gladkikh 2015, and others). Nearly all is of liquid drops, whose works were divided by 0.78, the median ratio of the liquids' measured tensions to the calculated surface energies. On 46 pairs, changes were 0.73 J/m² off, against 0.84 for predicting none, but changes of substrate alone were no better than predicting none, and Fe, Co and Ni on silica came out about 1 J/m² too low. So the least change is supported only for a change of metal. A single contact angle, fitted to all pairs, does better, at 0.60. Pairs that reacted in the laboratory were left out, though some are allowed here, such as Ti on MgO. The angle was not scored, and the height and the barrier are unchecked. Three pairs that were found later, on Y₂O₃ and BaTiO₃, were missed by 0.4 to 0.6 J/m², and leave those figures nearly as they are. Only 16 of the listed crystals were compared, so the rest are unchecked, as are films of Sb, Bi and compounds.", "properties": {"work of adhesion": {"bar": "missed, with an error in a change of 0.73 J/m² where at most 0.45 was allowed, and 73% of signs right where 80% were needed", "least_change_taken_as_resolved": "0.8 J/m²"}}, "failed": {"a work of adhesion's change between two substrates": "an error in a change of 0.68 J/m², against a bar of 0.45 and 0.60 for predicting no change"}}, "warnings": ["The pair was screened for reactions by a potential with no spin, which can miss this metal's."], "work_of_adhesion_J_per_m2": 1.99, "work_to_part_J_per_m2": 1.99, "work_to_part_before_sides_relax_J_per_m2": 2.78, "work_to_part_by_PET_MAD_J_per_m2": 1.64, "given_back_as_sides_relax_J_per_m2": {"film": 0.14, "ceramic": 0.66}, "contact_angle_degrees": 109, "metal_surface_energy_J_per_m2": 2.91, "ceramic_surface_energy_mean_of_both_faces_J_per_m2": 1.77, "first_layer_above_highest_ceramic_atom_angstrom": 1.68, "first_layer_to_nearest_ceramic_atom": {"Ni–O": {"least_angstrom": 1.94, "mean_angstrom": 2.38, "film_atoms": 9, "film_atoms_near_the_least": 5, "near_means_within_angstrom": 0.35}, "Ni–Ga": {"least_angstrom": 2.35, "mean_angstrom": 2.6, "film_atoms": 9, "film_atoms_near_the_least": 7, "near_means_within_angstrom": 0.35}}, "in_the_top_angstrom_of_a_cell_of_the_bare_face": "4 O and 2 Ga", "area_angstrom2": 52.8, "film_principal_strains": [0.0214, -0.0433], "angle_as_laid_between_film_shortest_in_plane_bond_and_face_shortest_repeat_degrees": 46.9, "k_mesh": [4, 4, 1], "electron_barrier_with_HSE06_edges_eV": 1.45, "ceramic_HSE06_gap_on_its_mesh_eV": 4.76, "barrier_range_over_the_middle_atoms_eV": 0.26, "barrier_definition": "The bulk's HSE06 conduction edge, lined up on the electrostatic potential at the slab's middle atoms, less the slab's r²SCAN+rVV10 Fermi level. The range is the span of those atoms' line-ups. That span is between single sites of a thin, relaxed slab, and isn't the mean's error. In 173 test designs the innermost atoms alone moved the mean by at most about 0.25 eV.", "bulk_HSE06_and_r2SCAN_edges_seconds_on_16_CPUs": 32, "structure_relaxed_by_PET_MAD": {"cell_angstrom": [[4.974, 5.311, 0.0], [-4.974, 5.311, 0.0], [0.0, 0.0, 27.588]], "elements": ["O", "O", "O", "O", "Ga", "Ga", "Ga", "Ga", "O", "O", "O", "O", "Ga", "Ga", "Ga", "Ga", "O", "O", "O", "O", "O", "O", "O", "O", "Ga", "Ga", "Ga", "Ga", "O", "O", "O", "O", "Ga", "Ga", "Ga", "Ga", "O", "O", "O", "O", "O", "O", "O", "O", "Ga", "Ga", "Ga", "Ga", "O", "O", "O", "O", "Ga", "Ga", "Ga", "Ga", "O", "O", "O", "O", "Ni", "Ni", "Ni", "Ni", "Ni", "Ni", "Ni", "Ni", "Ni", "Ni", "Ni", "Ni", "Ni", "Ni", "Ni", "Ni", "Ni", "Ni", "Ni", "Ni", "Ni", "Ni", "Ni", "Ni", "Ni", "Ni", "Ni", "Ni", "Ni", "Ni", "Ni", "Ni", "Ni", "Ni", "Ni", "Ni"], "positions_angstrom": [[1.745, 4.218, 5.5], [-3.229, 4.218, 5.5], [0.738, 1.563, 5.5], [0.738, 6.874, 5.5], [-2.653, 5.989, 5.912], [2.321, 5.989, 5.912], [0.163, 3.334, 5.912], [0.163, 8.645, 5.912], [4.01, 4.802, 6.48], [-0.965, 4.802, 6.48], [-1.526, 7.458, 6.481], [-1.526, 2.147, 6.481], [2.523, 3.638, 7.292], [-2.451, 3.638, 7.292], [-0.039, 0.983, 7.292], [-0.039, 6.294, 7.292], [-3.264, 5.555, 7.727], [1.711, 5.555, 7.727], [0.774, 2.899, 7.727], [0.774, 8.21, 7.727], [-0.768, 6.451, 9.079], [-0.768, 1.14, 9.079], [3.253, 3.795, 9.079], [-1.721, 3.795, 9.079], [0.002, 3.031, 9.455], [0.002, 8.342, 9.455], [-2.491, 5.686, 9.455], [2.483, 5.686, 9.455], [1.51, 1.841, 10.206], [1.51, 7.152, 10.206], [0.977, 4.496, 10.206], [-3.998, 4.496, 10.206], [-0.006, 0.653, 10.943], [0.006, 5.963, 10.958], [2.484, 3.31, 10.941], [-2.487, 3.31, 10.957], [-0.759, 7.843, 11.303], [-0.764, 2.546, 11.316], [3.244, 5.194, 11.322], [-1.722, 5.201, 11.33], [1.763, 3.443, 12.724], [1.745, 8.753, 12.763], [-4.238, 6.101, 12.71], [0.756, 6.142, 12.798], [-2.508, 5.378, 13.062], [2.481, 5.333, 13.08], [0.024, 2.686, 13.052], [0.017, 8.026, 13.019], [-0.957, 9.433, 13.869], [-0.973, 4.155, 13.84], [-1.439, 6.818, 13.874], [3.445, 6.794, 13.875], [2.519, 2.954, 14.632], [-2.419, 3.055, 14.646], [-0.036, 0.342, 14.651], [-0.012, 5.634, 14.649], [1.707, 4.794, 14.937], [-3.233, 4.916, 14.902], [0.761, 2.17, 14.854], [0.851, 7.611, 15.232], [0.374, 12.75, 16.708], [1.88, 10.674, 16.737], [-1.454, 14.286, 16.898], [-1.229, 10.94, 16.836], [0.048, 8.867, 16.663], [-3.12, 12.488, 16.823], [1.959, 14.722, 16.725], [3.309, 12.595, 16.873], [0.022, 16.158, 17.012], [0.224, 14.389, 18.592], [1.812, 12.637, 18.609], [3.385, 10.808, 18.624], [-1.426, 12.602, 18.579], [0.256, 10.819, 18.571], [1.796, 8.992, 18.558], [-3.112, 10.883, 18.617], [-1.478, 9.1, 18.546], [0.12, 7.294, 18.604], [0.175, 12.608, 20.354], [1.833, 10.838, 20.354], [-1.483, 14.378, 20.354], [-1.483, 10.838, 20.354], [0.175, 9.067, 20.354], [-3.141, 12.608, 20.354], [1.833, 14.378, 20.354], [3.491, 12.608, 20.354], [0.175, 16.148, 20.354], [0.175, 14.378, 22.088], [1.833, 12.608, 22.088], [3.491, 10.838, 22.088], [-1.483, 12.608, 22.088], [0.175, 10.838, 22.088], [1.833, 9.067, 22.088], [-3.141, 10.838, 22.088], [-1.483, 9.067, 22.088], [0.175, 7.297, 22.088]]}, "structure_relaxed_by_DFT": {"cell_angstrom": [[4.974, 5.311, 0.0], [-4.974, 5.311, 0.0], [0.0, 0.0, 27.588]], "elements": ["O", "O", "O", "O", "Ga", "Ga", "Ga", "Ga", "O", "O", "O", "O", "Ga", "Ga", "Ga", "Ga", "O", "O", "O", "O", "O", "O", "O", "O", "Ga", "Ga", "Ga", "Ga", "O", "O", "O", "O", "Ga", "Ga", "Ga", "Ga", "O", "O", "O", "O", "O", "O", "O", "O", "Ga", "Ga", "Ga", "Ga", "O", "O", "O", "O", "Ga", "Ga", "Ga", "Ga", "O", "O", "O", "O", "Ni", "Ni", "Ni", "Ni", "Ni", "Ni", "Ni", "Ni", "Ni", "Ni", "Ni", "Ni", "Ni", "Ni", "Ni", "Ni", "Ni", "Ni", "Ni", "Ni", "Ni", "Ni", "Ni", "Ni", "Ni", "Ni", "Ni", "Ni", "Ni", "Ni", "Ni", "Ni", "Ni", "Ni", "Ni", "Ni"], "positions_angstrom": [[1.745, 4.218, 5.5], [-3.229, 4.218, 5.5], [0.738, 1.563, 5.5], [0.738, 6.874, 5.5], [-2.653, 5.989, 5.912], [2.321, 5.989, 5.912], [0.163, 3.334, 5.912], [0.163, 8.645, 5.912], [4.01, 4.802, 6.48], [-0.965, 4.802, 6.48], [-1.526, 7.458, 6.481], [-1.526, 2.147, 6.481], [2.523, 3.638, 7.292], [-2.451, 3.638, 7.292], [-0.039, 0.983, 7.292], [-0.039, 6.294, 7.292], [-3.264, 5.555, 7.727], [1.711, 5.555, 7.727], [0.774, 2.899, 7.727], [0.774, 8.21, 7.727], [-0.768, 6.451, 9.079], [-0.768, 1.14, 9.079], [3.253, 3.795, 9.079], [-1.721, 3.795, 9.079], [0.002, 3.031, 9.455], [0.002, 8.342, 9.455], [-2.491, 5.686, 9.455], [2.483, 5.686, 9.455], [1.51, 1.841, 10.206], [1.51, 7.152, 10.206], [0.977, 4.496, 10.206], [-3.998, 4.496, 10.206], [-0.007, 0.65, 10.949], [0.01, 5.963, 10.974], [2.491, 3.306, 10.953], [-2.485, 3.308, 10.96], [-0.749, 7.852, 11.298], [-0.759, 2.551, 11.295], [3.24, 5.2, 11.301], [-1.723, 5.207, 11.305], [1.757, 3.459, 12.712], [1.748, 8.765, 12.723], [-4.23, 6.117, 12.684], [0.762, 6.136, 12.773], [-2.508, 5.384, 13.052], [2.48, 5.336, 13.077], [0.027, 2.689, 13.049], [0.036, 8.018, 13.044], [-0.96, 9.453, 13.828], [-0.966, 4.167, 13.811], [-1.449, 6.824, 13.829], [3.452, 6.808, 13.83], [2.525, 2.96, 14.607], [-2.419, 3.064, 14.606], [-0.036, 0.351, 14.631], [-0.016, 5.645, 14.653], [1.74, 4.829, 14.954], [-3.245, 4.913, 14.851], [0.764, 2.193, 14.835], [0.829, 7.636, 15.113], [0.198, 12.656, 16.687], [1.885, 10.77, 16.711], [-1.457, 14.352, 16.899], [-1.391, 10.854, 16.789], [0.09, 8.947, 16.628], [-3.115, 12.547, 16.775], [1.845, 14.524, 16.758], [3.404, 12.603, 16.864], [0.076, 16.157, 16.998], [0.193, 14.366, 18.581], [1.79, 12.615, 18.525], [3.412, 10.826, 18.593], [-1.469, 12.6, 18.515], [0.191, 10.811, 18.496], [1.796, 9.036, 18.522], [-3.126, 10.857, 18.577], [-1.482, 9.067, 18.524], [0.152, 7.307, 18.565], [0.162, 12.604, 20.328], [1.821, 10.834, 20.328], [-1.496, 14.374, 20.328], [-1.496, 10.834, 20.328], [0.162, 9.063, 20.328], [-3.154, 12.604, 20.328], [1.821, 14.374, 20.328], [3.479, 12.604, 20.328], [0.162, 16.145, 20.328], [0.162, 14.374, 22.061], [1.821, 12.604, 22.061], [3.479, 10.834, 22.061], [-1.496, 12.604, 22.061], [0.162, 10.834, 22.061], [1.821, 9.064, 22.061], [-3.154, 10.834, 22.061], [-1.496, 9.064, 22.061], [0.162, 7.293, 22.061]]}, "notes_on_the_results": {"warnings": ["The ceramic's top, from which the height is taken, is at its highest O, and 0.21 Å above the bare face's. Of the atoms in its outer 1 Å, 1 of 8 O has risen by 0.21 Å, 4 of 4 Ga have risen by 0.11 to 0.16 Å and 1 of 8 O has sunk by 0.11 Å. The rest have kept their heights within 0.1 Å."]}, "run_times": ["search of a film's placings with PET-MAD (96 atoms): 90 s on 16 vCPUs (AMD EPYC).", "r²SCAN+rVV10 relaxation of a slab, 5 runs (36 to 96 atoms): 56 to 859 s each on 16 vCPUs (AMD EPYC).", "r²SCAN+rVV10 levels of a slab (96 atoms): 188 s on 16 vCPUs (AMD EPYC)."]}